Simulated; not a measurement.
{"formula": "Cu2P2O7", "space_group": "C2/m", "property": "a calculation that gave no result", "of": {"calculation": "magnetocrystalline anisotropy", "settings": {"functional": "r2SCAN", "self-consistent": false}}, "method": {"name": "magnetocrystalline anisotropy, for the crystal as relaxed in r²SCAN+U (U = 3 eV on Cu)", "program": "dft"}, "notes": ["The remaining notes are on the crystal's structure and ground state.", "In our tests on ten oxides and oxychlorides of divalent Cu, the gap in r²SCAN with a U missed measured ones by 0.4 eV on average, and was from 1.0 too narrow to 0.4 too wide.", "r²SCAN+U can choose the wrong magnetic order, or give one to a crystal that really has none."], "structure": {"cell": {"a": 6.893, "b": 8.129, "c": 4.571, "beta": 109.56}, "sites": [["Cu", "4g", 0, 0.3119, 0], ["P", "4i", 0.2008, 0, 0.4081], ["O", "2c", 0, 0, 0.5], ["O", "4i", 0.3794, 0, 0.7209], ["O", "8j", 0.204, 0.1549, 0.2269]], "relaxed_in": "r²SCAN+U (U = 3 eV on Cu)", "starting_structure": "a calculated one from the Materials Project"}, "ground_state": {"method": "r²SCAN+U", "program": "dft", "energy_above_hull_meV_per_atom": 0, "magnetic_order": "antiferromagnetic"}, "notes_on_the_results": {"notes": ["The anisotropy is not settled, since second variation couldn't be solved, and self-consistent runs alone aren't made for an order of so low a symmetry. The finest k-mesh has 45 points, with a smearing of 0.05 eV.", "The remaining notes are on the crystal's structure and ground state.", "The crystal's relaxation began in space group C2 with 11 atoms in the primitive cell, and ended within 0.03 Å of the higher symmetry of space group C2/m."]}, "run_times": {"this_calculation": ["r²SCAN single point with force-theorem magnetic anisotropy, stopped by an error (22 atoms, 45 k-points, spin-polarised): 39 s on 16 vCPUs (AMD EPYC).", "r²SCAN single point (22 atoms, 45 k-points, spin-polarised): 37 s on 4 vCPUs (AMD EPYC).", "pymatgen, Ewald sums of magnetic dipoles: 1 s on 4 vCPUs (AMD EPYC).", "Together these used 13 vCPU-minutes."]}}